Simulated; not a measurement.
{"fragment": "CH2C", "formula": "C2H2", "face": "Ni₂Al₃(10-11)", "about": "Part of a network of reactions for the thermal atomic layer deposition of Ni2Al3 on itself. The slab was cut from the crystal at rev-vdW-DF2's lattice (a = 4.023, c = 4.895 Å), and is 8.5 Å thick, with its lowest 56% of atoms held and Al outermost. In rev-vdW-DF2 it had the lowest surface energy of 27 endings of 9 low-index faces that aren't polar, each in its smallest cell, at chemical potentials midway between those of the film's equilibria with its two neighbouring solids. In rev-vdW-DF2's tests of this slab with Cl, CO and an adatom, a finer k-mesh than the energies' moved an energy of adsorption by up to 0.01 eV (0.9%), a wider cell (where the site was the same) by 0.01 eV (0.9%), and more held layers by 0.04 eV (2.9%), where the percentages are of those energies' mean size.", "method": "Plane-wave PAW DFT. rev-vdW-DF2 made the structures and vibrations, from starts that learned potentials proposed, and r²SCAN+rVV10, optB88-vdW and RPBE are single points on those structures. optB88-vdW is close kin to rev-vdW-DF2, so their agreement shows little, and RPBE has no dispersion, so it binds large fragments too weakly. A star marks what is adsorbed. Each fragment is alone in its cell on a clean face, where a film that grows is crowded and rough. Energies are electronic, with no zero-point energy unless they say so. The slab is Al60Ni30, with its lowest 50 atoms held, in a cell of 1.21 nm² by 25 Å, with a dipole correction. Its k-mesh is 2×2 shifted for structures and 3×3 for energies, which are extrapolated from a Gaussian smearing of 0.2 eV. Each energy had a search for lower electronic states. rev-vdW-DF2's also tested for a magnet, and the other methods have spin only where it found one. Free molecules and solids were relaxed in rev-vdW-DF2 too, in cells and meshes of their own, and each method has one cutoff for them and the slab. Atoms count as bonded within 1.22 times the sum of their covalent radii plus 0.1 Å, and hollows of different stacking aren't told apart. Wavenumbers are with the slab held still, so by the reduced mass the stretch of a bond to one of its atoms is too low, by up to about half where that atom is much the lighter.", "search": "The learned potential PET-MAD relaxed 40 starts, which were made by docking it at random sites. It then tried 16 changes to the lowest. Another learned potential relaxed 96 more starts. DFT relaxed 2 of the proposed structures.", "known_errors": ["Against 9 binding energies of H, O and small molecules on Ru, Rh and Ir, derived from measurements, the mean absolute error was 0.33 eV (29% of the mean size) in rev-vdW-DF2, 0.49 (43%) in r²SCAN+rVV10, 0.33 (29%) in optB88-vdW and 0.29 (25%) in RPBE. In rev-vdW-DF2, all of them were too strong. RPBE's error is mostly that of NH₃ and two alkanes, which it binds too weakly or not at all. In rev-vdW-DF2, 7 differences between them of over 0.2 eV (0.61 on average) were 25% off, and 100% had the right sign. So rev-vdW-DF2 missed our pass mark (0.2 eV and 25%, with differences under 50% off and 85% right in sign). Trends between faces are barely tested. No measured case had a halogen, a precursor or a large ligand, or was on Mo or a compound.", "A random 75 early fragments were searched again, about three times as hard and from another seed. In rev-vdW-DF2 that found a state over 0.1 eV lower (3% of a mean formation energy) in 6 of them, by at most 0.8 eV. The larger ones among them had had about 50 to 65 starts on PET-MAD, where later ones have 112."], "formation_energy_eV": {"reaction": "2 CH4(g) → CH2C* + 3 H2(g)", "rev-vdW-DF2": 1.67, "r²SCAN+rVV10": 1.81, "optB88-vdW": 1.59, "RPBE": 2.23, "range": "0.64 eV, 35% of their mean size (0.22 eV without RPBE)", "signs": "agree"}, "in_rev-vdW-DF2": {"bonded": "C to 4 Al; C to 1 Al", "bonds_to_the_slab_Å": {"C1–Al(s)": [2.01, 2.06, 2.06, 2.22], "C2–Al(s)": [2.03]}, "own_bonds_Å": {"C1–C2": 1.52, "C2–H3": 1.1, "C2–H4": 1.1}, "bader_charge_e": -2.66, "bader_charges_e": {"C1": -2.1, "C2": -0.55, "H3": -0.01, "H4": -0.01}, "work_function_eV": {"clean": 3.87, "with_it": 3.97}, "largest_move_of_a_slab_atom_Å": 0.44, "poses_and_their_eV_above_it_on_the_structures_mesh": [["C to 4 Al; C to 1 Al", 0.0], ["C to 4 Al; C to 1 Al", 0.22]], "structure_Å": "C1 0.00 0.00 0.90; C2 0.54 0.91 1.98; H3 -0.20 1.44 2.60; H4 1.36 0.51 2.60; Al(s) 1.57 -0.87 -0.11; Al(s) -1.51 0.97 -0.11; Al(s) 1.09 1.82 0.26; Al(s) -0.96 -1.60 0.16"}, "run_times": ["a search for a fragment's poses with the learned potential PET-MAD (94 atoms): 266 s on 16 vCPUs (Intel Xeon).", "relaxations with a learned potential, and not DFT (94 atoms): 12 s on one shared H100.", "rev-vdW-DF2 relaxation of a slab, 3 runs (90 to 94 atoms): 31 to 101 s each on 16 vCPUs (AMD EPYC).", "rev-vdW-DF2 single point on a slab, with a search for lower electronic states, 3 runs (90 to 94 atoms): 43 to 650 s each on 16 vCPUs (AMD EPYC, Intel Xeon).", "r²SCAN+rVV10 single point on a slab, with a search for lower electronic states, 2 runs (90 to 94 atoms): 135 to 288 s each on 16 vCPUs (AMD EPYC, Intel Xeon).", "optB88-vdW single point on a slab, with a search for lower electronic states, 2 runs (90 to 94 atoms): 32 to 52 s each on 16 vCPUs (AMD EPYC, Intel Xeon).", "RPBE single point on a slab, with a search for lower electronic states, 2 runs (90 to 94 atoms): 42 to 50 s each on 16 vCPUs (AMD EPYC).", "rev-vdW-DF2 force constants of an adsorbate by finite differences in the DFT code (94 atoms): 1,197 s on 16 vCPUs (Intel Xeon)."]}